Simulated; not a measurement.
{"formula": "Y4CoCr3O12", "space_group": "P-1", "property": "relaxed structure and formation energy", "method": {"name": "r²SCAN+U (U = 2.3 eV on Co and 1 eV on Cr)", "program": "dft", "known_error": "On oxides and halides with a U in our tests, it missed measured formation enthalpies by 0.03 eV per atom and volumes by 1% on average. Its competing phases and elements may have used any of our builds. Put on one zero, their energies agreed within 0.13 meV per atom in nine of ten, but about one magnetic run in fifty ended in another state."}, "notes": ["A learned potential took the relaxation's first steps, and DFT finished it. No distortion of lower symmetry was looked for, except any that an order of spins or orbitals brings, so the crystal may be unstable against one.", "The hull is built from a list of measured and predicted phases of these elements, in the same method. Most of those were relaxed by a learned potential and then loosely by DFT, which in a few left the potential's cell as it was.", "The energies of the metals with a U, and of O₂, F₂ and Cl₂, each have a shift that is fitted to measured formation enthalpies.", "A label such as Y1 counts that element's sites, in the structure's order.", "The formation energy is relative to hcp Y (ferromagnetic in r²SCAN, unlike the real metal; the moments lower that metal by about 40 meV per Y atom), Co's fitted energy, Cr's fitted energy and O₂'s fitted energy.", "Our list of phases has no other structure of this formula, so none was compared.", "In our tests on oxides, the gap in r²SCAN with a U missed measured ones by 0.5 eV on average, and was about as often too wide as too narrow.", "r²SCAN+U can choose the wrong magnetic order, or give one to a crystal that really has none."], "values": {"formation_energy_eV_per_atom": -3.069, "energy_above_hull_meV_per_atom": 4, "band_gap_eV": 1.79, "gap_is_direct": false, "least_direct_gap_eV": 1.87, "density_g_per_cm3": 5.86, "volume_Å3_per_atom": 10.8, "magnetic_order": "ferrimagnetic", "kind_of_order_is_decided_in_this_method": true, "net_moment_μB_per_formula_unit": 3.0, "dimensions_of_bonding": 3, "is_polar": false, "nearest_neighbours_Å": {"Co–O": 1.94, "Cr–O": 1.96, "Y–O": 2.23}, "neighbours": {"Y1 and Y2": "8 O at 2.23 to 2.65 Å [1 more O at 3.11 to 3.12 Å]", "Co": "6 O (2 at 1.94, 2 at 1.95 and 2 at 1.97 Å) [CoO₆ octahedron]", "Cr1, Cr2 and Cr3": "6 O at 1.96 to 2.01 Å [CrO₆ octahedron]", "O1": "1 Co at 1.94 Å, 1 Cr at 1.99 Å (Co–O–Cr 146°) and 2 Y at 2.23 and 2.28 Å", "O2 and O4": "1 Co at 1.95 to 1.97 Å, 1 Cr at 2.00 to 2.01 Å (Co–O–Cr 147°) and 3 Y at 2.27 to 2.63 Å", "O3 and O5": "2 Cr at 1.98 to 1.99 Å (146° apart) and 3 Y at 2.27 to 2.65 Å", "O6": "2 Cr at 1.96 and 1.97 Å (146° apart) and 2 Y at 2.23 and 2.29 Å"}, "shortest_distances_of_other_pairs_Å": {"Y–Co": 3.01, "Y–Cr": 3.02, "Y–Y": 3.66, "Co–Cr": 3.75, "Cr–Cr": 3.75}, "lowest_mixture_of_other_formulas": [{"formula": "YCrO3", "space_group": "Pnma", "share_of_atoms": 0.694, "formation_energy_eV_per_atom": -3.226, "structure_is_from": "the Materials Project"}, {"formula": "Co3O4", "space_group": "Fd-3m", "share_of_atoms": 0.117, "formation_energy_eV_per_atom": -1.309, "structure_is_from": "the Materials Project"}, {"formula": "Y5Cr2O12", "space_group": "C2", "share_of_atoms": 0.106, "formation_energy_eV_per_atom": -3.315, "structure_is_by_analogy": true}, {"formula": "Y2O3", "space_group": "Ia-3", "share_of_atoms": 0.083, "formation_energy_eV_per_atom": -3.96, "structure_is_from": "the Materials Project"}], "energy_above_that_mixture_meV_per_atom": 4}, "structure": {"cell": {"a": 5.223, "b": 5.51, "c": 7.506, "alpha": 90.28, "beta": 90.11, "gamma": 90.1}, "sites": [["Y", "2i", 0.0164, 0.4309, 0.2478], ["Y", "2i", 0.4806, 0.9334, 0.2481], ["Co", "1a", 0, 0, 0], ["Cr", "1b", 0, 0, 0.5], ["Cr", "1e", 0.5, 0.5, 0], ["Cr", "1h", 0.5, 0.5, 0.5], ["O", "2i", 0.105, 0.9664, 0.7539], ["O", "2i", 0.1921, 0.7017, 0.0529], ["O", "2i", 0.1926, 0.6978, 0.4471], ["O", "2i", 0.3017, 0.197, 0.0531], ["O", "2i", 0.3065, 0.1976, 0.4462], ["O", "2i", 0.3969, 0.4658, 0.7505]], "relaxed_in": "r²SCAN+U (U = 2.3 eV on Co and 1 eV on Cr)", "before_relaxation": {"source": "a guess, made by putting other elements into another crystal's structure, and relaxing or resizing it with learned potentials", "space_group": "P-1", "cell": {"a": 5.206, "b": 5.514, "c": 7.502, "alpha": 90.37, "beta": 90.22, "gamma": 90.11}, "sites": [["Y", "2i", 0.0178, 0.4293, 0.2462], ["Y", "2i", 0.4798, 0.9332, 0.247], ["Co", "1a", 0, 0, 0], ["Cr", "1b", 0, 0, 0.5], ["Cr", "1e", 0.5, 0.5, 0], ["Cr", "1h", 0.5, 0.5, 0.5], ["O", "2i", 0.1047, 0.9663, 0.7521], ["O", "2i", 0.1918, 0.7002, 0.0513], ["O", "2i", 0.1929, 0.6981, 0.4447], ["O", "2i", 0.3045, 0.1986, 0.0525], ["O", "2i", 0.3069, 0.1977, 0.4449], ["O", "2i", 0.3954, 0.4647, 0.7502]]}}, "notes_on_the_results": {"notes": ["Through its 8 O, Y1 shares faces with 1 Co and 1 Cr, edges with 4 Y and 4 Cr, and corners with 6 Y, 1 Co and 1 Cr. Through its 8 O, Y2 shares faces with 2 Cr, edges with 4 Y, 2 Co and 2 Cr, and corners with 6 Y and 2 Cr. Through its 6 O, Co shares faces with 2 Y, edges with 4 Y, and corners with 2 Y and 6 Cr. Through its 6 O, Cr1 shares faces with 2 Y, edges with 4 Y, and corners with 2 Y, 2 Co and 4 Cr (Cr–O–Cr 146°). Through its 6 O, Cr2 shares faces with 2 Y, edges with 4 Y, and corners with 2 Y, 4 Co and 2 Cr (Cr–O–Cr 146°). Through its 6 O, Cr3 shares faces with 2 Y, edges with 4 Y, and corners with 2 Y and 6 Cr (Cr–O–Cr 146°).", "The relaxed crystal is itself among the listed phases, one built by analogy with a form of La₄MgCr₃O₁₂.", "Occupations of the d shells' natural orbitals, out of 1 for each spin, with U = 2.3 eV on Co and 1 eV on Cr: Co, majority 0.99 × 3, 0.35, 0.33 and minority 1.00, 0.99 × 2, 0.30, 0.27; Cr1, majority 0.98 × 2, 0.97, 0.31, 0.30 and minority 0.25, 0.24, 0.11, 0.10, 0.09; Cr2, majority 0.98 × 2, 0.97, 0.31 × 2 and minority 0.25, 0.23, 0.11, 0.10, 0.09; Cr3, majority 0.98 × 3, 0.30 × 2 and minority 0.25, 0.24, 0.11, 0.10, 0.09.", "The band gap is indirect, from the zone-boundary point k = (0.5, −0.5, 0) to Γ. Both edges of the gap belong to the majority spin. The least direct gap within one spin lies at the zone-boundary point k = (0.5, −0.5, 0). Here k is in the reciprocal axes of the conventional cell."]}, "run_times": {"relaxation_and_ground_state": ["The learned potential PET-OMat, first guess at the structure, which DFT may not use (20 atoms): 7 s on 4 vCPUs (AMD EPYC).", "r²SCAN+U single point, 34 runs (spin-polarised): from 11 s (20 atoms, 48 k-points, light settings) to 3.6 min (40 atoms, 24 k-points, light settings) on 16 vCPUs (AMD EPYC), summing to 26 min.", "r²SCAN+U single point (20 atoms, 48 k-points, light settings): 18 s on 4 vCPUs (AMD EPYC).", "r²SCAN+U search for the lowest filling of the orbitals, 2 runs (20 atoms, 12 k-points, spin-polarised, light settings): 6.0 to 8.8 min each on 4 vCPUs (AMD EPYC).", "r²SCAN+U relaxation, 2 runs (20 atoms, 48 k-points, spin-polarised, 5 steps): 20 to 24 s each on 16 vCPUs (AMD EPYC).", "r²SCAN+U single point with band energies, 2 runs (20 atoms, 192 k-points, spin-polarised): 47 s (bands at 154 k-points) and 50 s (bands at 67 k-points) on 16 vCPUs (AMD EPYC).", "Together these used 8.6 vCPU-hours."]}}